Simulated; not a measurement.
{"material": "amorphous La₀.₇Sc₀.₃O₁.₂₉N₀.₁₄ on GaN", "family": "amorphous insulators on GaN and silicon carbide", "design": {"channel": "GaN", "host": "La", "guest": "Sc", "share": 0.3, "nitrogen": 0.1}, "what": "one cell of amorphous La₀.₇Sc₀.₃O₁.₂₉N₀.₁₄", "formula": "La28Sc12N6O51", "method": "Quenched from the melt with the learned potential PET-MAD, which also gave the vibrations, and relaxed with its cell in r²SCAN (our DFT code). The gap with vibrations is from one snapshot, so its difference from the gap at rest is noisy. A gap is at Γ. It passes over one filled level for every 20 anions, and up to as many empty ones that are spread over fewer than ten atoms. The optical permittivity is from r²SCAN in VASP.", "check_against_measurements": {"summary": "Barriers for holes were compared with 18 photoemission values from three groups, mostly of simple oxides on GaN. A change of insulator within one group's values was 0.63 eV off, against 1.03 eV for predicting no change, but among the metal oxides alone it was hardly better than predicting no change. Barriers for electrons failed the same check (1.6 eV off, no better than no change), and oxynitrides, the interface's own dipole and the other properties are unchecked.", "properties": {"barrier for holes": {"bar": "missed, with an error in a change of 0.63 eV, where 0.5 was allowed and predicting no change gives 1.03", "least_change_taken_as_resolved": "0.65 eV"}}, "failed": {"barrier for electrons": "an error in a change of 1.63 eV, against a bar of 0.50 and 1.60 for predicting no change"}}, "known_limit": "Against 12 measured cases on GaN and SiC, ten of this method's conduction edges were within about 0.8 eV, as often high as low. MgO's was about 3 eV too low, and that of an oxide of Al and Ti 1.5 eV too high. So a change in the barrier for electrons between insulators was no better than predicting none.", "caveats": ["By our own rule, a cell is partly crystallised if its cations' strongest Bragg peak is over half a perfect crystal's. Glassy ones have 0.15 to 0.4 of it, and some lie between.", "The hybrid's gaps of these glasses can miss those of real films by about 2 eV either way. Silica's is 9.9 eV against a measured 8.9 (Afanas'ev and Stesmans, 2000), and MgO's barriers on GaN are 2.3 eV for holes and 0.1 for electrons, against a measured 1.2 and 2.8 (Supardan and colleagues, 2019)."], "quench_ps": 14.1, "partly_crystallised": false, "density_g_cm3": 5.503, "optical_permittivity_zz": 4.488, "gap_ev": {"r2scan": 2.644, "hse06": 3.403, "dielectric_dependent_pbe0": 3.939, "dielectric_dependent_pbe0_with_vibrations": 3.913}, "cations": {"La": {"anions_around": 6.393, "median_bond_angstrom": 2.479}, "Sc": {"anions_around": 5.5, "median_bond_angstrom": 2.121}}, "largest_force_left_ev_angstrom": 0.099, "structure_from_learned_potential": {"lattice_angstrom": [[11.832, 0.0, 0.0], [0.0, 11.832, 0.0], [0.0, 0.0, 11.832]], "sites_fractional": [["La", 0.4027, 0.292, 0.0127], ["O", 0.1644, 0.8039, 0.2523], ["N", 0.3322, 0.0222, 0.6572], ["Sc", 0.9157, 0.576, 0.5361], ["La", 0.3702, 0.791, 0.9771], ["La", 0.5366, 0.5382, 0.135], ["Sc", 0.91, 0.3013, 0.6086], ["La", 0.2189, 0.9839, 0.2145], ["O", 0.8312, 0.8104, 0.2267], ["O", 0.0176, 0.5624, 0.9308], ["O", 0.2571, 0.1977, 0.4888], ["La", 0.748, 0.3155, 0.3078], ["O", 0.1664, 0.3623, 0.3432], ["Sc", 0.4208, 0.0424, 0.8797], ["O", 0.101, 0.171, 0.7886], ["La", 0.7496, 0.635, 0.3172], ["La", 0.4484, 0.5933, 0.4402], ["O", 0.2841, 0.3772, 0.6966], ["La", 0.075, 0.1845, 0.4096], ["Sc", 0.7587, 0.9431, 0.307], ["O", 0.7564, 0.9236, 0.6933], ["O", 0.0595, 0.5898, 0.4395], ["Sc", 0.939, 0.5024, 0.7883], ["O", 0.0143, 0.3651, 0.4986], ["Sc", 0.9541, 0.2511, 0.8556], ["La", 0.6693, 0.3063, 0.8781], ["O", 0.0294, 0.3701, 0.7423], ["O", 0.397, 0.0201, 0.309], ["La", 0.1946, 0.5404, 0.0377], ["La", 0.8933, 0.4598, 0.0689], ["La", 0.0177, 0.7774, 0.1205], ["O", 0.848, 0.3939, 0.8952], ["Sc", 0.1388, 0.3254, 0.1689], ["O", 0.8094, 0.0998, 0.2941], ["La", 0.7672, 0.089, 0.5826], ["La", 0.1459, 0.06, 0.9443], ["O", 0.0549, 0.5115, 0.1734], ["La", 0.3958, 0.2208, 0.6422], ["O", 0.7411, 0.5865, 0.1182], ["N", 0.3257, 0.9829, 0.0121], ["La", 0.6674, 0.7919, 0.5769], ["O", 0.1748, 0.7366, 0.0037], ["O", 0.3181, 0.1923, 0.8604], ["O", 0.755, 0.9967, 0.0342], ["O", 0.4031, 0.6383, 0.2548], ["Sc", 0.0077, 0.4555, 0.3385], ["La", 0.9246, 0.1312, 0.1343], ["O", 0.9444, 0.1125, 0.9454], ["O", 0.8822, 0.7915, 0.9595], ["N", 0.8437, 0.4865, 0.3868], ["O", 0.1692, 0.9897, 0.4286], ["O", 0.3998, 0.407, 0.4851], ["La", 0.3678, 0.2939, 0.3384], ["O", 0.2862, 0.431, 0.9107], ["La", 0.8582, 0.9595, 0.8601], ["La", 0.7159, 0.7998, 0.0613], ["O", 0.6701, 0.9661, 0.4491], ["N", 0.3038, 0.377, 0.1539], ["O", 0.8193, 0.2115, 0.7518], ["O", 0.3713, 0.843, 0.464], ["N", 0.5297, 0.4376, 0.9526], ["O", 0.5955, 0.7377, 0.3907], ["O", 0.5558, 0.6182, 0.6222], ["O", 0.2826, 0.6257, 0.5347], ["O", 0.1688, 0.8248, 0.6405], ["La", 0.1168, 0.0234, 0.6486], ["O", 0.7503, 0.2771, 0.5065], ["La", 0.4652, 0.8224, 0.2751], ["La", 0.1682, 0.7633, 0.447], ["O", 0.5642, 0.2019, 0.2363], ["La", 0.6521, 0.4368, 0.5679], ["N", 0.9563, 0.1315, 0.5621], ["La", 0.4268, 0.5065, 0.7892], ["O", 0.1298, 0.1589, 0.2049], ["O", 0.4663, 0.8849, 0.8353], ["O", 0.9465, 0.3167, 0.2318], ["La", 0.1014, 0.7347, 0.8084], ["O", 0.6012, 0.4732, 0.3235], ["O", 0.4829, 0.148, 0.4785], ["Sc", 0.6445, 0.1114, 0.0974], ["O", 0.3136, 0.6814, 0.8145], ["O", 0.0483, 0.9642, 0.1024], ["O", 0.8153, 0.7069, 0.5026], ["Sc", 0.3324, 0.0228, 0.4771], ["O", 0.5505, 0.1423, 0.9554], ["O", 0.002, 0.6189, 0.6829], ["La", 0.193, 0.4522, 0.5402], ["O", 0.5318, 0.7358, 0.0868], ["O", 0.8273, 0.4662, 0.6498], ["La", 0.366, 0.8186, 0.6679], ["O", 0.75, 0.2467, 0.0837], ["O", 0.0794, 0.3106, 0.9936], ["Sc", 0.5533, 0.0769, 0.3471], ["O", 0.617, 0.9595, 0.2169], ["O", 0.0556, 0.9306, 0.821], ["Sc", 0.1893, 0.3181, 0.8237], ["O", 0.5555, 0.3495, 0.7124]]}, "structure_after_r2scan": {"lattice_angstrom": [[11.666, 0.397, -0.743], [0.397, 11.732, -0.802], [-0.743, -0.802, 11.862]], "sites_fractional": [["La", 0.4055, 0.2749, 0.0371], ["O", 0.1423, 0.7556, 0.2249], ["N", 0.3531, 0.0018, 0.6586], ["Sc", 0.9227, 0.5759, 0.5835], ["La", 0.3863, 0.8293, 0.9759], ["La", 0.5795, 0.5397, 0.152], ["Sc", 0.9162, 0.3156, 0.6196], ["La", 0.2094, 0.946, 0.2159], ["O", 0.9084, 0.8377, 0.2933], ["O", 0.0157, 0.5942, 0.9905], ["O", 0.2931, 0.1764, 0.4887], ["La", 0.7155, 0.3108, 0.3041], ["O", 0.1669, 0.3624, 0.3782], ["Sc", 0.4307, 0.0426, 0.8338], ["O", 0.1207, 0.1753, 0.8259], ["La", 0.8073, 0.6805, 0.3431], ["La", 0.4404, 0.5774, 0.4074], ["O", 0.2803, 0.3946, 0.7021], ["La", 0.0936, 0.1803, 0.4154], ["Sc", 0.762, 0.9298, 0.2489], ["O", 0.7365, 0.9629, 0.6533], ["O", 0.9988, 0.6122, 0.4402], ["Sc", 0.9482, 0.5178, 0.8294], ["O", 0.9938, 0.4121, 0.521], ["Sc", 0.9558, 0.2547, 0.8656], ["La", 0.6783, 0.2791, 0.897], ["O", 0.0306, 0.3717, 0.7765], ["O", 0.4019, 0.9959, 0.3132], ["La", 0.2145, 0.5522, 0.1195], ["La", 0.8864, 0.4955, 0.0909], ["La", 0.9678, 0.789, 0.092], ["O", 0.8514, 0.4047, 0.9101], ["Sc", 0.1319, 0.3112, 0.191], ["O", 0.7401, 0.0938, 0.3086], ["La", 0.7709, 0.1078, 0.5452], ["La", 0.1475, 0.0594, 0.9742], ["O", 0.0561, 0.4812, 0.2065], ["La", 0.4206, 0.2468, 0.6412], ["O", 0.7783, 0.6847, 0.1195], ["N", 0.3406, 0.0291, 0.9662], ["La", 0.6366, 0.8065, 0.5545], ["O", 0.1928, 0.8387, 0.9999], ["O", 0.3653, 0.2242, 0.8259], ["O", 0.7769, 0.9656, 0.0813], ["O", 0.396, 0.6326, 0.2062], ["Sc", 0.9819, 0.4424, 0.3486], ["La", 0.9068, 0.1387, 0.121], ["O", 0.8589, 0.1416, 0.9241], ["O", 0.8449, 0.786, 0.9012], ["N", 0.8135, 0.483, 0.2712], ["O", 0.1838, 0.9657, 0.417], ["O", 0.4057, 0.4114, 0.507], ["La", 0.3732, 0.2761, 0.3406], ["O", 0.2755, 0.4397, 0.9444], ["La", 0.8361, 0.9621, 0.8285], ["La", 0.6721, 0.786, 0.9789], ["O", 0.6621, 0.9058, 0.3771], ["N", 0.2891, 0.3681, 0.1751], ["O", 0.8224, 0.2302, 0.7225], ["O", 0.4339, 0.8318, 0.4656], ["N", 0.5413, 0.4031, 0.9998], ["O", 0.6069, 0.6745, 0.3564], ["O", 0.5398, 0.642, 0.599], ["O", 0.2667, 0.6445, 0.4834], ["O", 0.16, 0.8266, 0.6332], ["La", 0.1287, 0.0305, 0.6627], ["O", 0.7569, 0.313, 0.5077], ["La", 0.4896, 0.8087, 0.2735], ["La", 0.1127, 0.7696, 0.418], ["O", 0.5202, 0.1718, 0.2056], ["La", 0.6421, 0.4569, 0.6093], ["N", 0.9796, 0.147, 0.5572], ["La", 0.4285, 0.5087, 0.8602], ["O", 0.1833, 0.1459, 0.2242], ["O", 0.5026, 0.8674, 0.8374], ["O", 0.9609, 0.2723, 0.2805], ["La", 0.1179, 0.7636, 0.8082], ["O", 0.5454, 0.4231, 0.3128], ["O", 0.5472, 0.1483, 0.479], ["Sc", 0.6262, 0.0827, 0.0863], ["O", 0.3152, 0.6985, 0.8116], ["O", 0.0294, 0.9742, 0.1139], ["O", 0.7972, 0.6895, 0.543], ["Sc", 0.3513, 0.0, 0.4827], ["O", 0.5806, 0.1117, 0.9244], ["O", 0.0318, 0.6024, 0.7225], ["La", 0.2043, 0.4832, 0.5474], ["O", 0.5261, 0.6615, 0.0001], ["O", 0.8319, 0.4927, 0.6835], ["La", 0.3701, 0.7883, 0.655], ["O", 0.7202, 0.224, 0.1051], ["O", 0.0373, 0.2598, 0.0377], ["Sc", 0.5616, 0.0629, 0.3274], ["O", 0.5854, 0.9181, 0.1494], ["O", 0.0328, 0.9535, 0.8095], ["Sc", 0.2082, 0.3254, 0.8174], ["O", 0.5609, 0.3821, 0.7454]]}, "run_times": ["r²SCAN and HSE06 on the channel's crystal in our DFT code (4 atoms): 11 s on 16 vCPUs (Intel Xeon).", "melt, quench and vibrations of the glass with PET-MAD, 6 runs (97 atoms): 1,941 to 2,314 s each on 4 vCPUs (AMD EPYC).", "r²SCAN relaxation of the glass in our DFT code, 6 runs (97 atoms): 365 to 1,195 s each on 16 vCPUs (Intel Xeon).", "levels of the glass in our DFT code, once with HSE06 and twice with dielectric-dependent PBE0, 6 runs (97 atoms): 465 to 896 s each on 16 vCPUs (Intel Xeon).", "melt and quench of the insulator on the channel with PET-MAD, 10 runs (281 atoms): 488 to 1,452 s each on 16 vCPUs (AMD EPYC, Intel Xeon).", "r²SCAN relaxation of the stack in our DFT code, 10 runs (371 atoms): 765 to 2,161 s each on 16 vCPUs (Intel Xeon)."]}